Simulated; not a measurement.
{"film": "amorphous In–Ga–Zn oxide (In:Ga:Zn = 10:1:1)", "defect": "one added H", "method": "Plane-wave PAW DFT in VASP 6.6.1, with the potentials In_d, Ga_d_GW, Zn, O and H, at 450 eV, in a periodic amorphous cell of about 72 metal atoms, made self-consistent at the one k-point (¼, ¼, ¼). Each run begins with a rough one in PBEsol, which in a charged cell gives a BRMIX warning, as it starts from neutral atoms. Every run is a single point at a structure that r²SCAN relaxed in our DFT code, in a cell that a learned potential had quenched. A defect's structure is a minimum from a search about one site. It needn't be the lowest there, nor its charge the stable one. The cell has one defect for about 100 O, and a uniform background cancels any charge. Its O are matched to the perfect film's by the least movement, which also names any vacant site, and a distance from the defect is from the nearest of that site and its H. r²SCAN and LAK are meta-GGAs, and HSE06 is a screened hybrid. A quadrupole coupling, as NMR sees it, is C_Q = eQV_zz/h, where V_zz is the largest principal value in size of the electric field gradient at the nucleus, with the atoms at rest and no spin. η is that tensor's asymmetry, from 0 to 1, and near 1 the sign of C_Q means little. Q is 2.85783 for ²H, −25.58 for ¹⁷O, 772 for ¹¹⁵In, 107 for ⁷¹Ga and 122 for ⁶⁷Zn, in mb (Pyykkö, Mol. Phys. 116, 1328, 2018), the last good to 8%. The cores are frozen, so their polarisation is left out. The atoms described are any H, any hydroxyl's O, the nearest metal to any H on metal and, where electrons are trapped, the nearby metal or pair of metals whose spheres gain most s electrons in r²SCAN. Beside an H, those must also match the metals that hold the electrons in our DFT code. If that leaves no O or no metal, the most changed one is added, which is that within 4 Å whose 1s level the defect moves most, up or down. In, Ga and Zn count as bonded to O within 2.65, 2.35 and 2.5 Å, and to H within 2.45, 2.2 and 2.25, and H to O within 1.3.", "film's_making": "The film is modelled by 7 cubic, periodic and stoichiometric cells of 177 atoms, with no surface and no hydrogen of their own. A learned potential cooled each from a melt, at 30 K/ps from 1,900 to 700 K, at no pressure. Most compositions were cooled more slowly, but those like this one then tend to crystallise. 1 more of this film's cells was dropped for beginning to crystallise. r²SCAN relaxed the cells to zero pressure, though a cube keeps a shear stress of about 1 GPa, and aged them: it put a vacancy (neutral, and +2) or a proton at each O, or a hydride beside each metal atom, relaxed, undid that and relaxed again, and kept any form that was over 0.04 eV lower with no O–O or metal–metal bond. A wider search can still find lower ones. A sputtered or ALD film isn't made so, and its structure may differ.", "known_errors": "Against PySCF's r²SCAN with all electrons in 11 small molecules, the gradients at In, Ga and Zn were on average 10 to 12% too small with the usual potentials, and 2 to 4% with semicore ones, which free the next s and p shells. With either they were about 4% too small at O, and 3% too large at H. In four cells of amorphous InGaZnO₄, semicore potentials raised In's by 10%, Ga's by 9% and Zn's by 4%. No value here is corrected for that. In five defects' cells with the usual potentials, a cutoff of 600 eV or four k-points moved an element's in r²SCAN by under 1% on average. No larger cell was tried, and no second code has repeated a film.", "lab_check": "Against seven measured couplings of Zn, Ga and O in crystalline oxides and hydroxides, r²SCAN's median miss was 20%, which misses our bar of 15%, LAK's 20% and HSE06's 18%. r²SCAN's were 20 to 26% too small at three Ga, 43% at the one Zn, and up to 17% too large at three O. With semicore potentials, which we tried afterwards, its median miss was 18%. We found none at In or H, or in a film.", "series": "Quadrupole couplings: added H atoms in amorphous In–Ga–Zn oxide (In:Ga:Zn = 10:1:1)", "cell": {"name": "cell 1, site 130", "atoms_with_no_defect": "In60 Ga6 Zn6 O105", "side_Å": 13.34, "film's_density_g/cm³": 6.57}, "charge": "+1", "hydrogen_is": "a hydroxyl", "atoms_within_4_Å_of_the_defect_or_described_below,_by_their_numbers_in_this_cell,_xyz_in_Å": "H 177: 0.00 0.00 0.00; O 118: -0.53 -0.83 0.08; O 103: 1.09 1.58 -0.92; In 28: -0.12 -1.70 -1.89; In 14: -2.43 -0.04 0.83; O 84: -1.65 1.92 0.76; Zn 69: 0.28 -2.55 1.00; O 130: -0.42 -0.03 2.86; O 98: -0.83 0.28 -2.77; In 50: 1.65 -0.10 2.59; O 166: 1.23 2.01 1.99; O 87: 1.99 -1.44 -1.90; O 82: 2.09 -1.89 1.40; Ga 60: 1.67 2.77 0.34; In 45: 2.70 0.63 -1.94; In 1: 0.04 2.31 -2.67; O 89: 0.27 -3.49 -0.62; O 150: -3.41 -0.29 -1.06; In 48: -0.73 2.15 2.83; Ga 62: -2.26 3.14 -0.44", "nuclei": [{"nucleus": "²H of atom 177", "is": "a hydroxyl's H", "neighbours_(and_how_many_O_each_metal_has)": "nearest O at 0.982 and 2.13 Å; its O has Zn at 2.12 Å (4 O), In at 2.19 Å (5 O), In at 2.20 Å (6 O)", "C_Q_MHz": {"r²SCAN": 0.248, "LAK": 0.248, "HSE06": 0.249}, "η": {"r²SCAN": 0.04, "LAK": 0.04, "HSE06": 0.04}}, {"nucleus": "¹⁷O of atom 118", "is": "a hydroxyl's O", "neighbours_(and_how_many_O_each_metal_has)": "Zn at 2.12 Å (4 O), In at 2.19 Å (5 O), In at 2.20 Å (6 O); H at 0.982 Å", "from_the_defect_Å": 0.98, "in_the_perfect_film": "Zn at 1.93 Å (4 O), In at 2.05 Å (5 O), In at 2.08 Å (6 O)", "moved_from_there_Å": 0.23, "in_the_perfect_film_in_r²SCAN": {"C_Q_MHz": 4.87, "η": 0.43}, "C_Q_MHz": {"r²SCAN": -5.61, "LAK": -5.92, "HSE06": -5.58}, "η": {"r²SCAN": 0.49, "LAK": 0.42, "HSE06": 0.54}}, {"nucleus": "⁶⁷Zn of atom 69", "is": "the most changed metal within 4 Å", "neighbours": "O at 1.87, 1.91, 1.96 and 2.12 Å; nearest metal In at 3.01 Å", "from_the_defect_Å": 2.76, "in_the_perfect_film": "O at 1.90, 1.93, 1.93 and 2.01 Å; nearest metal In at 2.96 Å", "moved_from_there_Å": 0.1, "in_the_perfect_film_in_r²SCAN": {"C_Q_MHz": 17.9, "η": 0.99}, "C_Q_MHz": {"r²SCAN": 25.2, "LAK": 25.7, "HSE06": 25.6}, "η": {"r²SCAN": 0.93, "LAK": 0.92, "HSE06": 0.97}}], "other_atoms_within_4_Å": {"columns": "the atom (and its neighbours), its distance from the defect in Å, C_Q in MHz in the perfect film in r²SCAN, the same here in r²SCAN, LAK and HSE06, and η here in r²SCAN", "rows": ["O 103 (In2Ga) 2.13 4.74 3.28 3.08 3.41 0.42", "In 28 (6 O) 2.55 -244 129 127 134 0.68", "In 14 (5 O) 2.57 -181 -121 -120 -128 0.53", "O 84 (In2Ga) 2.65 -4.61 4.79 -4.50 4.99 0.97", "O 130 (In3) 2.89 4.62 4.41 4.04 4.70 0.34", "O 98 (In3Zn) 2.90 2.21 2.43 2.33 2.49 0.81", "In 50 (6 O, was 5 O) 3.08 253 236 233 248 0.95", "O 166 (In3Ga) 3.09 2.31 2.33 2.11 2.49 0.90", "O 87 (In3) 3.10 -1.98 2.31 2.09 2.53 0.65", "O 82 (In3Zn) 3.14 3.09 2.63 2.57 2.75 0.49", "Ga 60 (4 O) 3.25 15.0 15.0 14.9 15.5 0.81", "In 45 (6 O) 3.39 188 183 182 192 0.73", "In 1 (6 O) 3.53 -194 -226 -224 -235 0.75", "O 89 (In2Zn2) 3.55 1.97 1.79 1.73 1.84 0.64", "O 150 (In3Zn) 3.59 2.23 2.90 2.73 3.08 0.48", "In 48 (6 O) 3.63 219 206 204 216 0.53", "Ga 62 (4 O) 3.90 -20.7 -19.1 -19.1 -20.0 0.30"]}, "run_times": ["r²SCAN ground state, with core levels and field gradients, in VASP, 2 runs (177 to 178 atoms): 448 to 693 s each on 16 vCPUs (AMD EPYC).", "LAK ground state, with core levels and field gradients, in VASP (178 atoms): 932 s on 16 vCPUs (AMD EPYC).", "HSE06 ground state, with core levels and field gradients, in VASP (178 atoms): 2,991 s on 16 vCPUs (Intel Xeon)."]}